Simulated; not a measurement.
{"formula": "BaTl4", "space_group": "C2/m", "property": "orbital make-up of the electronic states", "method": {"name": "r²SCAN, with Löwdin's projections of the states", "program": "our DFT code", "known_error": "In our tests on 61 crystals, our DFT code and VASP agreed within 0.05 eV on a centre and 1 point on a share nine times in ten, but another choice of orbitals often changes a share by 10 to 60% of itself, and typically moves a centre by 0.1 eV, or by 0.3 for an early metal's d and 0.7 for a metal's p."}, "notes": ["Our DFT code projects the states on free atoms' orbitals, made orthogonal by Löwdin's method, and our own script averages over energy, so counts and shares are approximate.", "A shell's centre is the mean energy of the middle 80% of its filled states, over all its element's atoms, and its marks are the means around their 10% and 90% points. Its count includes its share of the bonds, so a formally empty shell has one too.", "Energies are from the Fermi level, and states are counted down to −17 eV. A shell may have gaps between its marks, so its centre is a mean and needn't be a level. Weight in a distant band can pull a mark far out, and the centre too.", "Densities of states are of both spins, and are converged to about 5%, except beside narrow peaks and in dips. Those at the Fermi level are averaged over about 0.1 eV, so beside a steep edge they take in its tail.", "The rest of the states lies in shells that aren't named, such as most elements' outer s, or in no orbital, as between the atoms. Most metals' empty p shells aren't projected on, so their neighbours' counts and shares take in part of that weight.", "The empty d shell of Ba is projected on for the shares, and not for the counts.", "The d shell of Ba is wide enough to take in part of the neighbours' states, so its weight at the Fermi level can be too high.", "These states are calculated without spin–orbit coupling, which would split Ba 5p and Tl 6p."], "caution": "The crystal's structure or ground state is in some doubt; see the notes after the results.", "values": {"filled_shells": {"Ba 5p": {"electrons_per_atom": 5.9, "centre_eV": -14.51, "lower_mark_eV": -14.6, "upper_mark_eV": -14.2}, "Tl 6s": {"electrons_per_atom": 1.5, "centre_eV": -6.26, "lower_mark_eV": -8.9, "upper_mark_eV": -3.2}, "Tl 6p": {"electrons_per_atom": 1.9, "centre_eV": -2.69, "lower_mark_eV": -8.4, "upper_mark_eV": -0.4}}, "states_at_the_fermi_level_per_eV_per_atom": 0.4, "mean_states_per_eV_per_atom_in_ranges_from_the_fermi_level": {"−1.5 to 0 eV": 0.55, "−0.3 to 0 eV": 0.44, "0 to 0.3 eV": 0.36, "0 to 1.5 eV": 0.53}, "shares_at_the_fermi_level_percent": {"Tl 6p": 66, "Ba 5d": 18, "Tl 6s": 12, "the rest": 4}, "states_at_the_fermi_level_per_eV_per_atom_of_its_element": {"Ba 5d": 0.37, "Tl 6s": 0.06, "Tl 6p": 0.33}}, "structure": {"cell": {"a": 12.566, "b": 5.415, "c": 10.564, "beta": 115.9}, "sites": [["Ba", "4i", 0.1802, 0, 0.2107], ["Tl", "4i", 0.1277, 0, 0.822], ["Tl", "4i", 0.1535, 0, 0.5413], ["Tl", "4i", 0.4046, 0, 0.0522], ["Tl", "4i", 0.4484, 0, 0.6151]], "relaxed_in": "r²SCAN", "starting_structure": "a measured one from the Crystallography Open Database"}, "ground_state": {"method": "r²SCAN", "program": "our DFT code", "energy_above_hull_meV_per_atom": 3, "magnetic_order": "none"}, "notes_on_the_results": {"notes": ["Within 1.5 eV of the Fermi level the density of states, per eV and atom and averaged over about 0.1 eV, is highest (0.70) at −1.35 eV. It stays above half of that from −2.08 to +0.13 eV, which reaches beyond those 1.5 eV. Within 1.5 eV of the Fermi level it is lowest (0.35) at +0.15 eV.", "The remaining notes are on the crystal's structure and ground state.", "Learned potentials relaxed some other structures of this formula and put them higher, and DFT didn't calculate them, so one may still be lower."]}, "run_times": {"this_property": ["Our DFT code, r²SCAN single point with density of states, 2 runs (10 atoms, 8×8×8 k-mesh, 14×14×14 k-mesh for the density of states): 95 s to 1.8 min each on 16 vCPUs (AMD EPYC).", "Of these, the runs added for the analysis of the shells (methods run: r²SCAN) used 29 vCPU-minutes.", "Of these, the runs added for the analysis of the Fermi level (methods run: r²SCAN) used 25 vCPU-minutes.", "A calculation may also rest on runs that weren't added for it."]}}